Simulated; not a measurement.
{"formula": "MnB4", "space_group": "Pnnm", "property": "magnetic ground state among collinear orders", "method": {"name": "r²SCAN", "program": "dft", "known_error": "On metals of V to Ni other than oxides and halides in our tests, it told rightly whether a magnet has a net moment or is an antiferromagnet in 82 of 96, made strong magnets' net moments 14% too large on average, and gave moments to 13 of 22 that have no magnetic order."}, "notes": ["The moments are spins alone, and a site's is that within a sphere whose radius is about 0.4 of its atom's shortest bond.", "r²SCAN can give a metal moments that are too large, or that the real one lacks, and can choose the wrong order."], "caution": "Some of these results are doubtful; see the notes after them.", "structure": {"cell": {"a": 4.594, "b": 5.336, "c": 2.938}, "sites": [["Mn", "2a", 0, 0, 0], ["B", "4g", 0.1666, 0.3691, 0], ["B", "4g", 0.2345, 0.6835, 0]], "relaxed_in": "r²SCAN", "starting_structure": "a calculated one from the Materials Project"}, "values": {"magnetic_order": "antiferromagnetic", "kind_of_order_is_decided_in_this_method": true, "net_moment_μB_per_formula_unit": 0.0, "site_moments_μB": {"Mn": [0.73, -0.73]}, "list_of_orders": [{"order": "the ground state's order (spins opposed in none of the Mn–Mn pairs at 2.94 Å, all at 3.81 Å and none at 5.34 Å)", "energy_meV_per_magnetic_atom": -15.1}, {"order": "spins opposed in none of the Mn–Mn pairs at 2.94 Å, half at 3.81 Å and all at 5.34 Å", "energy_meV_per_magnetic_atom": -10.4}, {"order": "spins opposed in none of the Mn–Mn pairs at 2.94 Å, half at 3.81 Å and none at 5.34 Å", "energy_meV_per_magnetic_atom": -8.3}, {"order": "parallel spins", "energy_meV_per_magnetic_atom": 0}, {"order": "spins opposed in all of the Mn–Mn pairs at 2.94 Å, half at 3.81 Å and none at 5.34 Å (0.4 μB on Mn)", "energy_meV_per_magnetic_atom": 131}]}, "ground_state": {"method": "r²SCAN", "program": "dft", "energy_above_hull_meV_per_atom": 0}, "notes_on_the_results": {"notes": ["By their coarse meshes of k-points, the list's energies can be several meV off.", "The crystal's relaxation began in space group P2_1/c with 20 atoms in the primitive cell, and ended within 0.03 Å of the higher symmetry of space group Pnnm.", "Spins are parallel out to 2.94 Å, and opposed in all of the Mn–Mn pairs at 3.81 Å and in none at 4.59 Å. The spins form alternating (010) layers, 2.7 Å apart.", "This is the lowest state found from 27 collinear starts. The list's distances and energies, per Mn, are from rougher runs with fewer k-points, on one structure close to the final one. With the two compared states relaxed and with the full k-points, this state lies 52 meV per Mn below the state without moments. The list leaves out further states, from +46 up."]}}